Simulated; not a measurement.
{"formula": "BeCdSn2As4", "space_group": "I-4", "property": "dielectric response", "method": {"name": "r²SCAN perturbation theory for the field, and r²SCAN+rVV10 finite displacements for the vibrations, at 0 K", "program": "dft", "known_error": "In our tests against measurements, in r²SCAN, electronic permittivities of main-group and closed-shell compounds were typically 4% too high (65 crystals), and static ones under 20 were 4% off (85, mostly measured at room temperature)."}, "notes": ["In our tests on crystals that have gaps under 1.5 eV and no Pb or Bi, the electronic permittivity was up to 40% off.", "The indices and the reflectance, at normal incidence, hold well below the gap and above the vibrations, and the polarisability is by Clausius and Mossotti's relation. A single permittivity is a mean over directions, and the single index and the reflectance follow from the mean electronic permittivity. The principal indices are listed lowest first, and the birefringence is their spread.", "Tensors have x along a and y in the plane of a and b, and a Born tensor is that of the atom at its site's listed position, with a row for each direction of the field. An element's sites are numbered in the structure's order.", "The listed frequencies are harmonic, at Γ and transverse, with each degenerate set given once. Stability away from Γ wasn't calculated.", "The static permittivity is for a cell that keeps its shape, so it leaves out any part from a piezoelectric strain.", "The values leave out spin–orbit coupling.", "The remaining notes are on the crystal's structure and ground state.", "With spin–orbit coupling a gap in r²SCAN+rVV10 is usually too narrow, so it needn't be nearer the real one than the gap without."], "caution": "Some of these results are doubtful; see the notes after them.", "values": {"static_permittivity": 15.2, "electronic_permittivity": 13.0, "ionic_permittivity": 2.26, "refractive_index": 3.6, "principal_refractive_indices": [3.579, 3.61, 3.61], "birefringence": 0.031, "reflectance_below_the_gap": 0.319, "electronic_polarisability_Å3_per_formula_unit": 37.9, "static_permittivity_tensor": [[15.3, 0, 0], [0, 15.3, 0], [0, 0, 15.0]], "electronic_permittivity_tensor": [[13.0, 0, 0], [0, 13.0, 0], [0, 0, 12.8]], "born_charges_e": [{"site": "Be", "mean": 1.36, "tensor": [[1.47, -0.3, 0], [0.3, 1.47, 0], [0, 0, 1.16]]}, {"site": "Cd", "mean": 2.02, "tensor": [[1.97, 0.28, 0], [-0.28, 1.97, 0], [0, 0, 2.1]]}, {"site": "Sn1", "mean": 2.47, "tensor": [[2.56, 0.3, 0], [-0.3, 2.56, 0], [0, 0, 2.3]]}, {"site": "Sn2", "mean": 2.35, "tensor": [[2.16, -0.67, 0], [0.67, 2.16, 0], [0, 0, 2.74]]}, {"site": "As", "mean": -2.05, "tensor": [[-2.21, -0.1, 0.24], [-0.29, -1.87, 0.1], [0.3, -0.06, -2.07]]}], "infrared_active_frequencies_cm-1": [61, 72, 94, 103, 185, 199, 214, 215, 227, 240, 443, 484], "permittivity_that_each_adds": [0.11, 0.02, 0.15, 0.1, 0.32, 0.28, 0.24, 0.25, 0.39, 0.03, 0.29, 0.08], "other_optical_frequencies_cm-1": [178, 188, 204], "highest_polar_longitudinal_frequency_cm-1": 488}, "structure": {"cell": {"a": 5.817, "c": 11.733}, "sites": [["Be", "2a", 0, 0, 0], ["Cd", "2c", 0, 0.5, 0.25], ["Sn", "2b", 0, 0, 0.5], ["Sn", "2d", 0, 0.5, 0.75], ["As", "8g", 0.2238, 0.2248, 0.8854]], "relaxed_in": "r²SCAN+rVV10", "starting_structure": "a calculated one from the Open Quantum Materials Database"}, "ground_state": {"method": "r²SCAN+rVV10", "program": "dft", "energy_above_hull_meV_per_atom": 22, "magnetic_order": "none"}, "notes_on_the_results": {"notes": ["The least direct gap is only 0.49 eV in r²SCAN, whose gaps are usually too narrow, so the electronic permittivity and the figures that follow from it may be too large. In our tests r²SCAN's ε∞ was 7% above measurement in GaAs, but 29% in Cu₂O, whose band edge has d states.", "Of the 2.26 that the ions add to the mean permittivity, 0.39 comes from the vibration at 227 cm⁻¹ (kinetic energy 62% As and 37% Sn), 0.32 from that at 185 cm⁻¹ (53% As, 27% Cd and 17% Sn) and 0.29 from that at 443 cm⁻¹ (93% Be). The lowest vibration that adds 0.1 or more is at 61 cm⁻¹ (37% As, 31% Sn and 30% Cd), and adds 0.11. The polar vibrations' mean frequency, weighted by what each adds and taken over inverse squares, is 153 cm⁻¹.", "The lowest optical vibration's kinetic energy is 37% As, 31% Sn and 30% Cd, and the highest one's 92% Be.", "The remaining notes are on the crystal's structure and ground state.", "In r²SCAN+rVV10, a gap as narrow as this crystal's is often half the real one, or less."]}, "run_times": {"this_property": ["r²SCAN+rVV10 finite-difference Γ-point phonons with their ground state (8 atoms, 200 k-points): 2.3 min on 16 vCPUs (AMD EPYC).", "r²SCAN DFPT permittivity and Born charges with their ground state (8 atoms, 200 k-points, further k-points of its own for the field's response): 1.8 min on 16 vCPUs (AMD EPYC).", "Together these used 65 vCPU-minutes."]}}